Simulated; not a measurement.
{"formula": "Sc8CS3", "space_group": "R-3m", "property": "orbital make-up of the electronic states", "method": {"name": "r²SCAN, with Löwdin's projections of the states", "program": "our DFT code", "known_error": "In our tests on 61 crystals, our DFT code and VASP agreed within 0.05 eV on a centre and 1 point on a share nine times in ten, but another choice of orbitals often changes a share by 10 to 60% of itself, and typically moves a centre by 0.1 eV, or by 0.3 for an early metal's d and 0.7 for a metal's p."}, "notes": ["Our DFT code projects the states on free atoms' orbitals, made orthogonal by Löwdin's method, and our own script averages over energy, so counts and shares are approximate.", "A shell's centre is the mean energy of the middle 80% of its filled states, over all its element's atoms, and its marks are the means around their 10% and 90% points. Its count includes its share of the bonds, so a formally empty shell has one too.", "Energies are from the Fermi level, and states are counted down to −17 eV. A shell may have gaps between its marks, so its centre is a mean and needn't be a level. Weight in a distant band can pull a mark far out, and the centre too.", "Densities of states are of both spins, and are converged to about 5%, except beside narrow peaks and in dips. Those at the Fermi level are averaged over about 0.1 eV, so beside a steep edge they take in its tail.", "The rest of the states lies in shells that aren't named, such as most elements' outer s, or in no orbital, as between the atoms. Most metals' empty p shells aren't projected on, so their neighbours' counts and shares take in part of that weight.", "The d shell of Sc is wide enough to take in part of the neighbours' states, so its weight in the filled states and at the Fermi level can be too high."], "values": {"filled_shells": {"Sc 3d": {"electrons_per_atom": 1.9, "centre_eV": -2.02, "lower_mark_eV": -7.0, "upper_mark_eV": -0.3}, "C 2p": {"electrons_per_atom": 3.5, "centre_eV": -2.96, "lower_mark_eV": -3.6, "upper_mark_eV": -2.2}, "S 3p": {"electrons_per_atom": 4.7, "centre_eV": -5.5, "lower_mark_eV": -6.4, "upper_mark_eV": -4.1}}, "states_at_the_fermi_level_per_eV_per_atom": 0.51, "mean_states_per_eV_per_atom_in_ranges_from_the_fermi_level": {"−1.5 to 0 eV": 0.64, "−0.3 to 0 eV": 0.37, "0 to 0.3 eV": 0.83, "0 to 1.5 eV": 0.89}, "shares_at_the_fermi_level_percent": {"Sc 3d": 86, "S 3p": 2, "C 2p": 1, "the rest": 11}, "states_at_the_fermi_level_per_eV_per_atom_of_its_element": {"Sc 3d": 0.66, "C 2p": 0.058, "S 3p": 0.033}}, "structure": {"cell": {"a": 7.068, "c": 16.648}, "sites": [["Sc", "6c", 0, 0, 0.2466], ["Sc", "18h", 0.1494, 0.8506, 0.0826], ["C", "3a", 0, 0, 0], ["S", "9e", 0.5, 0, 0]], "relaxed_in": "r²SCAN", "starting_structure": "a calculated one from the Alexandria database"}, "ground_state": {"method": "r²SCAN", "program": "our DFT code", "energy_above_hull_meV_per_atom": 49, "magnetic_order": "none"}, "notes_on_the_results": {"notes": ["Within 1.5 eV of the Fermi level the density of states, per eV and atom and averaged over about 0.1 eV, is highest (1.18) at +1.15 eV. Within 1.5 eV of the Fermi level it is lowest (0.31) at −0.15 eV."]}, "run_times": {"this_property": ["Our DFT code, r²SCAN single point with density of states (12 atoms, 6×6×6 k-mesh, 12×12×12 k-mesh for the density of states): 23 s on 16 vCPUs (AMD EPYC)."]}}